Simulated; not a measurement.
{"formula": "HfPdAs2", "space_group": "P4/nmm", "property": "plasma frequency and Fermi velocity", "method": {"name": "r²SCAN", "program": "The DFT code and BoltzTraP2 26.3.1", "known_error": "In our tests on 28 metals, its plasma frequencies missed the measured ones by 13% in the median and were mostly too high, most of all in the magnets Fe and FeSn, at 1.7 and 2.6 times the measured."}, "notes": ["BoltzTraP2 interpolated the bands from 936 irreducible k-points. The sums over the Fermi surface are at 300 K, without spin–orbit coupling. The plasma frequency is Drude's, unscreened. All electrons are taken to have one mean free path λ, which isn't calculated. Correlations that make electrons heavier are left out."], "values": {"plasma_frequency_eV": 5.03, "rms_fermi_velocity_1e5_m_per_s": 5.15, "resistivity_times_mean_free_path_1e-16_ohm_m2": 13.7, "lowest_plasma_frequency_eV": 3.5, "highest_plasma_frequency_eV": 5.64, "resistivity_times_mean_free_path_along_best_axis_1e-16_ohm_m2": 11.2, "resistivity_times_mean_free_path_along_worst_axis_1e-16_ohm_m2": 24.0}, "structure": {"origin_choice": 2, "cell": {"a": 3.875, "c": 9.24}, "sites": [["Hf", "2c", 0.25, 0.25, 0.2719], ["Pd", "2a", 0.75, 0.25, 0], ["As", "2b", 0.75, 0.25, 0.5], ["As", "2c", 0.25, 0.25, 0.8119]], "relaxed_in": "r²SCAN", "starting_structure": "a calculated one from the Alexandria database"}, "ground_state": {"method": "r²SCAN", "program": "dft", "energy_above_hull_meV_per_atom": 96, "magnetic_order": "none"}, "notes_on_the_results": {"notes": ["The plasma frequency is 5.64 eV in the ab plane and 3.50 along c, with a root mean square of 5.03. On their own k-mesh, these sums have 0.63 states per eV and atom at the Fermi level.", "The resistivity times λ is 11.2 × 10⁻¹⁶ Ω m² in the ab plane and 24.0 along c, with a harmonic mean of 13.7."]}, "run_times": {"this_property": ["r²SCAN single point with band energies, 2 runs (8 atoms, 294 k-points): 18 s (bands at 72 k-points) and 26 s (bands at 147 k-points) on 4 vCPUs (Intel Xeon).", "r²SCAN single point with band energies, 5 runs (8 atoms, 294 k-points): from 10 s (bands at 360 k-points) to 26 s (bands at 936 k-points) on 16 vCPUs (Intel Xeon), summing to 97 s.", "BoltzTraP2, band interpolation and Boltzmann transport, 4 runs (8 atoms, 5 bands): from 7 s (72 irreducible k-points) to 11 s (936 irreducible k-points) on 4 vCPUs (AMD EPYC), summing to 33 s.", "Together these used 31 vCPU-minutes."]}}